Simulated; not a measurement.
{"film": "amorphous In–Ga–Zn oxide (In:Ga:Zn = 1:3:2)", "defect": "one H in an oxygen vacancy", "method": "Plane-wave PAW DFT in VASP 6.6.1, with the potentials In_d, Ga_d_GW, Zn, O and H, at 450 eV, in a periodic amorphous cell of about 72 metal atoms, made self-consistent at the one k-point (¼, ¼, ¼). Each run begins with a rough one in PBEsol, which in a charged cell gives a BRMIX warning, as it starts from neutral atoms. Every run is a single point at a structure that r²SCAN relaxed in our DFT code, in a cell that a learned potential had quenched. A defect's structure is a minimum from a search about one site. It needn't be the lowest there, nor its charge the stable one. The cell has one defect for about 100 O, and a uniform background cancels any charge. Its O are matched to the perfect film's by the least movement, which also names any vacant site, and a distance from the defect is from the nearest of that site and its H. r²SCAN and LAK are meta-GGAs, and HSE06 is a screened hybrid. A shift is a core electron's binding energy, as XPS sees it, less its element's mean in the perfect cell. An initial-state shift has no hole, and is that of the depth of r²SCAN's 1s level, for the metals too. A shift with the hole comes from the cost in total energy of taking an electron from one atom's O 1s, In 3d, Ga 2p or Zn 2p shell and out of the cell, while the valence electrons relax, without spin, and the atoms and the other core electrons are held. That cost less the 1s level's depth is set against its mean over eight O, or two atoms of that metal, drawn at random from the perfect cell, and the difference is added to the initial-state shift. A defect's cell is aligned with the perfect one on the levels of the half of the atoms that lie furthest from the defect. The atoms described are any hydroxyl's O, the nearest metal to any H on metal and, where electrons are trapped, the nearby metal or pair of metals whose spheres gain most s electrons in r²SCAN. Beside an H, those must also match the metals that hold the electrons in our DFT code. If that leaves no O or no metal, the most changed one is added, which is that within 4 Å whose 1s level the defect moves most, up or down. In, Ga and Zn count as bonded to O within 2.65, 2.35 and 2.5 Å, and to H within 2.45, 2.2 and 2.25, and H to O within 1.3.", "film's_making": "The film is modelled by 8 cubic, periodic and stoichiometric cells of 168 atoms, with no surface and no hydrogen of their own. A learned potential cooled each from a melt, at 10 K/ps from 1,900 to 700 K, at no pressure. r²SCAN relaxed the cells to zero pressure, though a cube keeps a shear stress of about 1 GPa, and aged them: it put a vacancy (neutral, and +2) or a proton at each O, or a hydride beside each metal atom, relaxed, undid that and relaxed again, and kept any form that was over 0.04 eV lower with no O–O or metal–metal bond. A wider search can still find lower ones. A sputtered or ALD film isn't made so, and its structure may differ.", "known_errors": "An initial-state shift can have the wrong sign beside a defect: in our first 450 or so defects, r²SCAN's hole added 0.4 to 1.0 eV at a hydroxyl, and took 0.3 to 1.0 eV from a metal with trapped electrons, 0.2 ± 0.1 from a hydride's metal and 0.1 ± 0.2 from an O beside a vacancy. Beside a charged defect that was alone, with no free carriers, the shifts would be roughly 0.2 eV higher for each positive charge and lower for each negative one, which can be 100% of them, and that isn't added. The few drawn atoms leave the zero of the shifts with a hole unsure by about 0.04 eV, or 8% of a shift of 0.5 eV. In five defects' cells, a cutoff of 600 eV or four k-points moved r²SCAN's shifts by at most 0.01 eV, or 2% of their mean size. Between gases, such shifts were within about 5% of those of PySCF with all electrons, though each metal had only two or three gases. No larger cell was tried, and no second code has repeated a film.", "lab_check": "Against hydroxyls' measured O 1s shifts in eight crystalline hydroxides and oxyhydroxides, r²SCAN's were 14% (0.16 eV) off on average, mostly too small, which passes our bar of 25%. LAK's and HSE06's were 12% off. In amorphous InGaZnO₄, ZnGa₂O₄ and ZnAl₂O₄, seven separations of O 1s from a metal's line, less the same in that metal's own oxide, were 92% (0.23 eV) off in r²SCAN, which misses that bar, though the sources themselves scatter by 0.1 to 0.3 eV. The shifts of metal–metal bonds in GaSe and InSe had the right sign and were 33% too small, but are too few for a test. No shift at a vacancy or a hydride was checked.", "series": "XPS shifts: single H atoms in oxygen vacancies in amorphous In–Ga–Zn oxide (In:Ga:Zn = 1:3:2)", "cell": {"name": "cell 3, site 142", "atoms_with_no_defect": "In12 Ga36 Zn24 O96", "side_Å": 12.78, "film's_density_g/cm³": 5.48}, "charge": "+1", "hydrogen_is": "H on metal", "metals_about_the_vacant_site_in_the_perfect_film": "In2GaZn", "atoms_within_4_Å_of_the_defect_or_described_below,_by_their_numbers_in_this_cell,_xyz_in_Å": "the vacant site: -0.16 0.09 0.12; H 167: 0.00 0.00 0.00; Ga 28: -0.87 -1.45 -0.07; In 9: 1.49 0.72 -1.10; In 11: -0.81 1.23 2.31; O 127: -2.57 -0.77 0.05; O 114: -1.59 2.25 0.44; Zn 48: -2.47 0.95 -0.80; O 115: 1.94 -1.95 -0.29; O 82: -0.64 -2.33 -1.64; O 83: 2.88 0.50 0.40; O 149: -0.56 -2.57 1.33; O 129: 0.70 2.68 -1.18; O 95: 0.84 0.58 -3.08; O 125: 0.77 0.07 3.28; O 122: -2.06 0.38 -2.59; O 152: 0.91 2.48 2.28; O 102: -2.40 -0.02 2.68; Ga 21: -0.77 3.67 -0.59; Ga 31: 3.57 -1.12 -0.24; In 6: 1.39 -3.21 1.48; In 5: 1.22 -3.18 -1.84; Zn 54: -1.90 -1.64 -3.01; Ga 17: -3.57 -1.08 1.66; In 4: -0.86 1.88 -3.42", "about_this_form": ["A wider search in r²SCAN has since found a lower form at this site and charge."], "atoms": [{"line": "O 1s of atom 114", "is": "the most changed O within 4 Å", "neighbours_(and_how_many_O_each_metal_has)": "Ga at 1.92 Å (4 O), Ga at 1.94 Å (4 O), Zn at 2.00 Å (4 O), In at 2.27 Å (5 O)", "from_the_defect_Å": 2.62, "in_the_perfect_film": "Ga at 1.88 Å (4 O), Ga at 1.91 Å (4 O), Zn at 2.00 Å (5 O), In at 2.30 Å (5 O)", "moved_from_there_Å": 0.09, "initial-state_shift_in_r²SCAN_eV": 1.0, "of_which_the_change_from_the_perfect_film_eV": 0.36, "shift_with_the_hole_eV": {"r²SCAN": 1.0, "LAK": 1.02, "HSE06": 1.04}}, {"line": "Ga 2p of atom 28", "is": "the nearest metal to an H on metal", "neighbours": "O at 1.82, 1.82 and 1.83 Å; H at 1.69 Å; nearest metal Zn at 2.97 Å", "from_the_defect_Å": 1.69, "in_the_perfect_film": "O at 1.82, 1.83, 1.85 and 1.85 Å; nearest metal Zn at 2.87 Å", "moved_from_there_Å": 0.15, "initial-state_shift_in_r²SCAN_eV": 0.18, "of_which_the_change_from_the_perfect_film_eV": 0.58, "shift_with_the_hole_eV": {"r²SCAN": -0.02, "LAK": -0.04, "HSE06": -0.02}}], "other_atoms_within_4_Å": {"columns": "the atom (and its neighbours), its distance from the defect in Å, its initial-state shift in r²SCAN, and the change in that from the perfect film, in eV", "rows": ["In 9 (4 O and 1 H, was 5 O) 1.98 0.85 0.53", "In 11 (5 O) 2.56 0.71 0.52", "O 127 (Ga2Zn) 2.57 -0.11 0.28", "Zn 48 (4 O, was 5 O) 2.63 0.21 0.24", "O 115 (In2Ga) 2.77 0.10 0.06", "O 82 (InGaZn) 2.92 -0.05 0.05", "O 83 (InGaZn) 2.95 0.09 0.14", "O 149 (InGaZn) 2.95 0.15 0.14", "O 129 (InGa2) 3.02 0.24 0.08", "O 95 (In2GaZn) 3.24 0.35 0.09", "O 125 (InGa2) 3.30 -0.25 0.08", "O 122 (InZn3) 3.32 -0.40 0.10", "O 152 (InGaZn) 3.40 -0.07 0.09", "O 102 (InGa2) 3.41 -0.14 0.09", "Ga 21 (4 O) 3.70 0.44 0.10", "Ga 31 (4 O) 3.75 0.26 0.09", "In 6 (5 O) 3.80 0.07 -0.01", "In 5 (5 O) 3.87 -0.02 0.03", "Zn 54 (5 O) 3.92 -0.67 0.01", "Ga 17 (5 O) 3.93 -0.46 0.07", "In 4 (5 O) 4.00 0.32 0.01"]}, "initial-state_shifts_in_r²SCAN_of_the_cell's_95_O": {"mean_change_from_the_perfect_film_of_the_12_within_4_Å_eV": 0.13, "greatest_eV": {"here": 1.0, "at_the_same_sites_in_the_perfect_film": 0.83}, "number_over_+0.8_eV": {"here": 2, "at_the_same_sites_in_the_perfect_film": 1}}, "rough_addition_to_the_shifts_beside_the_defect_if_it_were_alone,_with_no_background_or_free_carriers,_as_a_point_charge_in_the_film's_calculated_static_permittivity_eV": 0.23, "mean_seconds_for_one_hole_on_16_vCPUs,_with_the_last_two_starting_from_r²SCAN's_orbitals": {"the start in PBEsol": 279, "r²SCAN": 464, "LAK": 492, "HSE06": 3072}, "run_times": ["r²SCAN ground state, with core levels and field gradients, in VASP, 2 runs (168 atoms): 757 to 830 s each on 16 vCPUs (AMD EPYC).", "single points with a core hole in r²SCAN, then LAK, then HSE06, in VASP, 2 runs (168 atoms): 3,905 to 4,711 s each on 16 vCPUs (AMD EPYC).", "LAK ground state, with core levels and field gradients, in VASP (168 atoms): 846 s on 16 vCPUs (AMD EPYC).", "HSE06 ground state, with core levels and field gradients, in VASP (168 atoms): 2,692 s on 16 vCPUs (Intel Xeon)."]}